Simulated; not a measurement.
{"formula": "MgVO3", "space_group": "Cmcm", "property": "shifts of the vibrations at Γ with pressure", "method": {"name": "harmonic modes at Γ, from force constants by displacements in r²SCAN+U, in cells with 2% less and more volume, with the shape and atoms relaxed, in the same magnetic order", "program": "The DFT code, with our own scripts for the modes and their slopes", "known_error": "We haven't tested a magnet's slopes against measurement, but in 14 insulators without moments, half of 62 measured slopes, all under 10 cm⁻¹ per GPa, were met within 0.4."}, "notes": ["A Grüneisen parameter is −d ln ν/d ln V, and a slope is that times the frequency over the bulk modulus, both at zero pressure and 0 K.", "In our tests, two codes' Grüneisen parameters differed by up to 0.15 for lines above 170 cm⁻¹, and mostly by up to 0.4 for those from 90 to 150, and none under 90 was compared. For a line near 90 cm⁻¹ that pressure softens fast, they were −5.9 and −4.4.", "Polar modes are taken at their transverse frequencies.", "The magnetic order lowers the symmetry, and so splits some lines. Their means are given.", "The remaining notes are on the crystal's structure and ground state.", "r²SCAN+U can choose the wrong magnetic order, or give one to a crystal that really has none.", "A U can give moments to a compound with one d electron that really has none, as it does the metal SrVO₃, and VO₂, whose ions really pair."], "caution": "The crystal's structure or ground state is in some doubt; see the notes after the results.", "structure": {"cell": {"a": 5.258, "b": 10.104, "c": 5.229}, "sites": [["Mg", "4c", 0, 0.0743, 0.25], ["V", "4c", 0, 0.4294, 0.25], ["O", "4c", 0, 0.2663, 0.25], ["O", "8e", 0.2623, 0, 0]], "relaxed_in": "r²SCAN+U (U = 1 eV on V)", "starting_structure": "a measured one from the Crystallography Open Database"}, "values": {"highest_mode_slope_cm-1_per_GPa": 6.8, "highest_mode_gruneisen_parameter": 0.82, "least_gruneisen_parameter_of_modes_from_50_cm-1": -6.6, "modes": [{"frequency_cm-1": 93, "symmetry": "B1g", "allowed_in": "Raman", "gruneisen_parameter": -6.6, "slope_cm-1_per_GPa": -5.1, "kinetic_energy_and_motion": "O 84%"}, {"frequency_cm-1": 160, "symmetry": "B1u", "allowed_in": "infrared", "gruneisen_parameter": -3.1, "slope_cm-1_per_GPa": -4.1, "kinetic_energy_and_motion": "O 83%, Mg 17%"}, {"frequency_cm-1": 194, "symmetry": "B3g", "allowed_in": "Raman", "gruneisen_parameter": -1.22, "slope_cm-1_per_GPa": -2.0, "kinetic_energy_and_motion": "O 93%"}, {"frequency_cm-1": 198, "symmetry": "B3u", "allowed_in": "infrared", "gruneisen_parameter": -2.09, "slope_cm-1_per_GPa": -3.5, "kinetic_energy_and_motion": "O 92%"}, {"frequency_cm-1": 242, "symmetry": "Ag", "allowed_in": "Raman", "gruneisen_parameter": 0.19, "slope_cm-1_per_GPa": 0.4, "kinetic_energy_and_motion": "V 48%, Mg 33%, O 19%"}, {"frequency_cm-1": 273, "symmetry": "B2g", "allowed_in": "Raman", "gruneisen_parameter": 1.63, "slope_cm-1_per_GPa": 3.7, "kinetic_energy_and_motion": "O 100%"}, {"frequency_cm-1": 279, "symmetry": "B1u", "allowed_in": "infrared", "gruneisen_parameter": -0.05, "slope_cm-1_per_GPa": -0.1, "kinetic_energy_and_motion": "O 44%, V 28%, Mg 27%"}, {"frequency_cm-1": 302, "symmetry": "B1g", "allowed_in": "Raman", "gruneisen_parameter": 0.35, "slope_cm-1_per_GPa": 0.9, "kinetic_energy_and_motion": "Mg 69%, O 30%"}, {"frequency_cm-1": 328, "symmetry": "B3g", "allowed_in": "Raman", "gruneisen_parameter": 1.09, "slope_cm-1_per_GPa": 3.0, "kinetic_energy_and_motion": "Mg 71%, V 23%"}, {"frequency_cm-1": 334, "symmetry": "B1g", "allowed_in": "Raman", "gruneisen_parameter": 0.14, "slope_cm-1_per_GPa": 0.4, "kinetic_energy_and_motion": "V 71%, O 24%"}, {"frequency_cm-1": 351, "symmetry": "B1u", "allowed_in": "infrared", "gruneisen_parameter": 1.96, "slope_cm-1_per_GPa": 5.7, "kinetic_energy_and_motion": "O 66%, Mg 29%"}, {"frequency_cm-1": 370, "symmetry": "B1g", "allowed_in": "Raman", "gruneisen_parameter": 1.8, "slope_cm-1_per_GPa": 5.6, "kinetic_energy_and_motion": "O 70%, Mg 19%"}, {"frequency_cm-1": 408, "symmetry": "B2u", "allowed_in": "infrared", "gruneisen_parameter": 1.92, "slope_cm-1_per_GPa": 6.5, "kinetic_energy_and_motion": "Mg 75%, V 18%"}, {"frequency_cm-1": 410, "symmetry": "B3u", "allowed_in": "infrared", "gruneisen_parameter": 2.09, "slope_cm-1_per_GPa": 7.2, "kinetic_energy_and_motion": "Mg 75%"}, {"frequency_cm-1": 415, "symmetry": "Au", "allowed_in": "neither Raman nor infrared", "gruneisen_parameter": 2.07, "slope_cm-1_per_GPa": 7.2, "kinetic_energy_and_motion": "O 100%; stretches V–O"}, {"frequency_cm-1": 439, "symmetry": "Ag", "allowed_in": "Raman", "gruneisen_parameter": 2.12, "slope_cm-1_per_GPa": 7.8, "kinetic_energy_and_motion": "Mg 67%, V 26%"}, {"frequency_cm-1": 456, "symmetry": "B2g", "allowed_in": "Raman", "gruneisen_parameter": 1.45, "slope_cm-1_per_GPa": 5.5, "kinetic_energy_and_motion": "O 100%; stretches V–O"}, {"frequency_cm-1": 474, "symmetry": "B3g", "allowed_in": "Raman", "gruneisen_parameter": 0.92, "slope_cm-1_per_GPa": 3.6, "kinetic_energy_and_motion": "V 55%, Mg 29%, O 15%"}, {"frequency_cm-1": 481, "symmetry": "B2u", "allowed_in": "infrared", "gruneisen_parameter": 0.67, "slope_cm-1_per_GPa": 2.7, "kinetic_energy_and_motion": "O 81%, V 16%"}, {"frequency_cm-1": 527, "symmetry": "B1u", "allowed_in": "infrared", "gruneisen_parameter": 1.82, "slope_cm-1_per_GPa": 8.0, "kinetic_energy_and_motion": "O 68%, V 26%; stretches V–O"}, {"frequency_cm-1": 591, "symmetry": "B3u", "allowed_in": "infrared", "gruneisen_parameter": 1.16, "slope_cm-1_per_GPa": 5.7, "kinetic_energy_and_motion": "O 56%, V 44%; stretches V–O"}, {"frequency_cm-1": 609, "symmetry": "B1g", "allowed_in": "Raman", "gruneisen_parameter": 1.65, "slope_cm-1_per_GPa": 8.4, "kinetic_energy_and_motion": "O 92%; stretches V–O"}, {"frequency_cm-1": 643, "symmetry": "B3g", "allowed_in": "Raman", "gruneisen_parameter": 1.42, "slope_cm-1_per_GPa": 7.6, "kinetic_energy_and_motion": "O 85%; stretches V–O"}, {"frequency_cm-1": 679, "symmetry": "Ag", "allowed_in": "Raman", "gruneisen_parameter": 1.2, "slope_cm-1_per_GPa": 6.8, "kinetic_energy_and_motion": "O 95%; stretches V–O"}, {"frequency_cm-1": 703, "symmetry": "B2u", "allowed_in": "infrared", "gruneisen_parameter": 1.17, "slope_cm-1_per_GPa": 6.9, "kinetic_energy_and_motion": "O 93%; stretches V–O"}, {"frequency_cm-1": 960, "symmetry": "B2u", "allowed_in": "infrared", "gruneisen_parameter": 0.87, "slope_cm-1_per_GPa": 7.0, "kinetic_energy_and_motion": "O 80%, V 20%; stretches V–O"}, {"frequency_cm-1": 993, "symmetry": "Ag", "allowed_in": "Raman", "gruneisen_parameter": 0.82, "slope_cm-1_per_GPa": 6.8, "kinetic_energy_and_motion": "O 79%, V 21%; stretches V–O"}], "bulk_modulus_GPa": 120, "percent_change_of_axes_for_1_percent_of_volume": {"a": 0.35, "b": 0.33, "c": 0.32}}, "ground_state": {"method": "r²SCAN+U", "program": "dft", "energy_above_hull_meV_per_atom": 0, "magnetic_order": "antiferromagnetic", "kind_of_order_is_decided_in_this_method": false}, "notes_on_the_results": {"notes": ["A separate calculation of its harmonic spectrum, by frozen waves, found no imaginary mode at its own wavevectors.", "The remaining notes are on the crystal's structure and ground state.", "The crystal's relaxation began in space group Cmc2_1 with 10 atoms in the primitive cell, and ended within 0.03 Å of the higher symmetry of space group Cmcm.", "The magnetic order is undecided, since the lowest states are too close to rank with confidence.", "The gap depends on the order: in r²SCAN+U and on the same k-points, another state, with a net moment of 1.0 μB per formula unit, has a gap that is 0.14 eV narrower."]}, "run_times": {"this_property": ["r²SCAN+U relaxation in a fixed cell, 7 runs (20 atoms, 150 k-points, spin-polarised): from 22 s (1 step) to 73 s (6 steps) on 16 vCPUs (AMD EPYC), summing to 5.5 min.", "r²SCAN+U finite-difference Γ-point phonons with their ground state, 3 runs (20 atoms, 60 k-points, spin-polarised): 25 to 36 min each on 16 vCPUs (AMD EPYC), summing to 91 min.", "Together these used 26 vCPU-hours."]}}